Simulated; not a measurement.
{"formula": "Ti4MnAl3", "space_group": "P4/mmm", "property": "magnetic ground state among collinear orders", "method": {"name": "r²SCAN", "program": "dft", "known_error": "On metals of V to Ni other than oxides and halides in our tests, it told rightly whether a magnet has a net moment or is an antiferromagnet in 82 of 96, made strong magnets' net moments 14% too large on average, and gave moments to 13 of 22 that have no magnetic order. Its competing phases and elements may have used any of our builds. Put on one zero, their energies agreed within 0.13 meV per atom in nine of ten, but about one magnetic run in fifty ended in another state."}, "notes": ["The moments are spins alone, and a site's is that within a sphere whose radius is about 0.4 of its atom's shortest bond.", "A label such as Ti1 counts that element's sites, in the structure's order.", "Moments that are too large can reverse the polarisation's sign, as they do in iron.", "In our tests r²SCAN made most magnetic metals' net moments too large, a few by over half. A weak moment can be several times too large, and even a large one may not be real."], "caution": "Some of these results are doubtful; see the notes after them.", "values": {"magnetic_order": "ferrimagnetic", "kind_of_order_is_decided_in_this_method": false, "net_moment_μB_per_formula_unit": 0.5, "magnetisation_T": 0.047, "site_moments_μB": {"Ti1": 0.17, "Ti2": 0.11, "Mn": -0.23}, "spin_polarisation_at_fermi_level_percent": -17, "list_of_orders": [{"order": "the ground state's order (spins opposed in all of the Mn–Ti1 pairs at 2.53 Å and none of the Ti1–Ti1 pairs at 11.09 Å)", "energy_meV_per_magnetic_atom": 0}, {"order": "spins opposed in all of the Mn–Ti1 pairs at 2.53 Å and all of the Ti1–Ti1 pairs at 11.09 Å (0.1 μB on Ti)", "energy_meV_per_magnetic_atom": 1.3}, {"order": "no moments", "energy_meV_per_magnetic_atom": 1.6}]}, "structure": {"cell": {"a": 2.977, "c": 13.879}, "sites": [["Ti", "2g", 0, 0, 0.1006], ["Ti", "2g", 0, 0, 0.3639], ["Mn", "1c", 0.5, 0.5, 0], ["Al", "1d", 0.5, 0.5, 0.5], ["Al", "2h", 0.5, 0.5, 0.2328]], "relaxed_in": "r²SCAN", "starting_structure": "a calculated one from the Alexandria database"}, "ground_state": {"method": "r²SCAN", "program": "dft", "energy_above_hull_meV_per_atom": 72}, "notes_on_the_results": {"notes": ["By their coarse meshes of k-points, the list's energies can be several meV off.", "The polarisation is averaged over about 0.1 eV, and is negative since it favours the minority spin.", "The magnetic order is undecided, since the lowest states are too close to rank with confidence. One of them has opposed spins and no net moment, and the values are for another. Spins are opposed in all of the Mn–Ti1 pairs at 2.53 Å and in none of the Ti1–Ti1 pairs at 2.79 Å. DFT often gives a metal weak moments that the real one lacks, so this one's may not be real.", "This is the lowest state found from 19 collinear starts. The list's distances and energies, per magnetic atom, are from rougher runs with fewer k-points, on the structure relaxed from parallel spins. Some spins of a parallel start turned over by themselves, so there is no relaxed parallel state to compare with. The atoms that count as magnetic here are half of the Ti and all of the Mn."]}}